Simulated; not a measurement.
{"formula": "SrNiZr2N4", "space_group": "Cmcm", "property": "plasma frequency and Fermi velocity", "method": {"name": "r²SCAN", "program": "The DFT code and BoltzTraP2 26.3.1", "known_error": "In our tests on 28 metals, its plasma frequencies missed the measured ones by 13% in the median and were mostly too high, most of all in the magnets Fe and FeSn, at 1.7 and 2.6 times the measured."}, "notes": ["BoltzTraP2 interpolated the bands from 240 irreducible k-points. The sums over the Fermi surface are at 300 K, without spin–orbit coupling. The plasma frequency is Drude's, unscreened. All electrons are taken to have one mean free path λ, which isn't calculated. Correlations that make electrons heavier are left out.", "These are the figures of the magnetic order that is given, and can change much with that order.", "The remaining notes are on the crystal's structure and ground state.", "r²SCAN can give a metal moments that are too large, or that the real one lacks, and can choose the wrong order."], "caution": "The crystal's structure or ground state is in some doubt; see the notes after the results.", "values": {"plasma_frequency_eV": 1.79, "rms_fermi_velocity_1e5_m_per_s": 3.47, "resistivity_times_mean_free_path_1e-16_ohm_m2": 53.9, "lowest_plasma_frequency_eV": 0.24, "highest_plasma_frequency_eV": 2.8, "resistivity_times_mean_free_path_along_best_axis_1e-16_ohm_m2": 22.2, "resistivity_times_mean_free_path_along_worst_axis_1e-16_ohm_m2": null}, "structure": {"cell": {"a": 3.313, "b": 11.103, "c": 11.28}, "sites": [["Sr", "4c", 0, 0.1007, 0.25], ["Ni", "4c", 0, 0.8327, 0.25], ["Zr", "8f", 0, 0.3654, 0.0522], ["N", "4a", 0, 0, 0], ["N", "4c", 0, 0.4212, 0.25], ["N", "8f", 0, 0.259, 0.6059]], "relaxed_in": "r²SCAN", "starting_structure": "a calculated one from the Alexandria database"}, "ground_state": {"method": "r²SCAN", "program": "dft", "energy_above_hull_meV_per_atom": 18, "magnetic_order": "antiferromagnetic"}, "notes_on_the_results": {"notes": ["The plasma frequency is 2.80 eV along a, 1.30 along c and 0.24 along b, with a root mean square of 1.79. On their own k-mesh, these sums have 0.13 states per eV and atom at the Fermi level.", "The resistivity times λ is 22.2 × 10⁻¹⁶ Ω m² along a, 97.9 along c and 2500 along b, with a harmonic mean of 53.9. A product of over 999 isn't given as a value, since it is only rough, and the k-mesh's noise can make it far too low.", "The remaining notes are on the crystal's structure and ground state.", "Without a U, r²SCAN may turn an insulating nitride with moments into a metal: in our tests HSE06 opened a gap of over 0.3 eV in 12 of 40 such metals."]}, "run_times": {"this_property": ["r²SCAN single point with band energies, 5 runs (32 atoms, 288 k-points, spin-polarised): from 57 s (bands at 44 k-points) to 3.7 min (bands at 320 k-points) on 16 vCPUs (AMD EPYC), summing to 11 min.", "BoltzTraP2, band interpolation and Boltzmann transport, 3 runs (32 atoms, 18 bands): from 3 s (44 irreducible k-points) to 4 s (240 irreducible k-points) on 4 vCPUs (AMD EPYC), summing to 11 s.", "Together these used 2.9 vCPU-hours."]}}